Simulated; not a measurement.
{"formula": "Ag2BeSiS4", "space_group": "I-4", "property": "point defect", "of": {"defect": "Be on Si's site"}, "method": {"name": "DD-RSH-CAM supercell at one k-point, with the atoms held where r²SCAN left them after a search in PBEsol, and corrected for its size", "program": "VASP 6.6.1, with our DFT code for the band gap and the permittivities, and pydefect 0.10.1 for the correction", "known_error": "This sort of defect wasn't checked systematically, but donors' levels deeper than 0.1 eV were 0.4 eV from measured ones on average, and anion vacancies' 0.2 eV."}, "notes": ["Charges from +4 to −2 were calculated, in a supercell of 48 atoms whose images lie 10.1 Å apart. There, at one mean-value k-point, away from Γ, VASP relaxed 23 defect structures with PBEsol, and then, with r²SCAN, the best at each charge that the defect held. A relaxation stops, often at its first step in the second functional, once it is predicted to gain under 4 meV more in the first or 8 meV in the second, and that gain is counted. One that runs out of steps may have up to 50 meV left. The size correction (after Kumagai and Oba) uses a static permittivity of 8.1 to 8.6 by axis.", "This Be has no valence electron left to give once the defect's charge is −2, so at 0 the further holes are on the host's atoms. Only the nearest neighbours are listed, so longer bonds may be left out.", "The remaining notes are on the crystal's structure and ground state.", "r²SCAN puts Cu's and Ag's filled d levels too high, so such a compound's gap is typically 0.6 to 1.1 eV too narrow, and can close."], "caution": "Some of these results are doubtful; see the notes after them.", "structure": {"cell": {"a": 5.63, "c": 9.646}, "sites": [["Ag", "2a", 0, 0, 0], ["Ag", "2c", 0, 0.5, 0.25], ["Be", "2b", 0, 0, 0.5], ["Si", "2d", 0, 0.5, 0.75], ["S", "8g", 0.1858, 0.25, 0.6232]], "relaxed_in": "r²SCAN", "starting_structure": "a calculated one from the Alexandria database"}, "values": {"host_band_gap_eV": 3.93, "stable_charges": [1, 0, -2], "further_charges_may_be_stable": true, "transition_levels": [{"charges": "+1/0", "above_valence_band_eV": 0.39, "below_conduction_band_eV": 3.54}, {"charges": "0/-2", "above_valence_band_eV": 1.33, "below_conduction_band_eV": 2.59}]}, "ground_state": {"method": "r²SCAN", "program": "our DFT code", "energy_above_hull_meV_per_atom": 0, "magnetic_order": "none"}, "notes_on_the_results": {"notes": ["VASP then ran DD-RSH-CAM on six of the defect's structures and on the perfect cell, with the atoms held. Those are the states that were stable in r²SCAN or might become so, and the hybrid hasn't tested any other charge. The valence-band top is the perfect cell's highest level, moved by r²SCAN's step from its k-point to the true top, and the gap of 3.9 eV is DD-RSH-CAM's by our DFT code. DD-RSH-CAM's share of exact exchange falls from 100% at short range to 17% at long range, which is the inverse of the crystal's electronic permittivity, and is half way between at 0.4 Å.", "As the Fermi level rises through the gap, the defect's charge goes from +1 to 0, then −2. (+1/0) lies 0.39 eV above the valence-band top and 3.54 eV below the conduction-band bottom. (0/−2) lies 1.33 eV above the valence-band top and 2.59 eV below the conduction-band bottom. It takes more than one electron at once, but there the charge −1 lies 0.07 eV higher, so near that a negative U isn't shown.", "Counting from the valence-band top, the study from r²SCAN's energies, in HSE06's gap of 3.4 eV, has (+1/−1) at 0.51 eV; (−1/−2) at 1.32 eV. That puts (+1/−1) 2.87 eV and (−1/−2) 2.06 eV below HSE06's conduction-band bottom. Not all of that study's levels are settled.", "At a charge of −2, it has 4 S at 2.11 Å, where Si had 4 S at 2.14 Å. At a charge of 0, it has 4 S at 2.01 to 2.26 Å, where Si had 4 S at 2.14 Å, and lies 0.4 Å off the site, and one S atom has moved 1.1 Å off its site, and two S have formed a bond of 2.14 Å. At a charge of +1, with one unpaired electron and 33% of the atoms' spin on two S, it has 4 S at 2.00 to 2.25 Å, where Si had 4 S at 2.14 Å, and lies 0.4 Å off the site, and one S atom has moved 1.1 Å off its site, and two S have formed a bond of 2.09 Å.", "At a charge of +1, DD-RSH-CAM leaves a force of 0.9 eV/Å, net of any in the perfect cell, on an atom, so that state might gain up to some tenths of an eV by relaxing."]}, "run_times": {"this_property": ["Our DFT code, r²SCAN DFPT permittivity and Born charges with their ground state (8 atoms, 5×5×5 k-mesh, further k-points of its own for the field's response): 11 s on 16 vCPUs (AMD EPYC).", "Our DFT code, RPA@r²SCAN dielectric matrix at one q-point with its ground state (8 atoms, 4 k-points, 638 empty bands, 150 eV screening cutoff): 9 s on 16 vCPUs (AMD EPYC).", "Our DFT code, DD-RSH-CAM single point (8 atoms, 4×4×4 k-mesh): 23 s on 16 vCPUs (AMD EPYC).", "Our DFT code, DD-RSH-CAM's screened stand-in single point with band energies (8 atoms, 4×4×4 k-mesh, bands at 1 k-point): 35 s on 16 vCPUs (AMD EPYC).", "Our DFT code, r²SCAN single point (8 atoms, 4×4×4 k-mesh): 11 s on 4 vCPUs (AMD EPYC 7R43).", "Our DFT code, HSE06 single point with band energies (8 atoms, 4×4×4 k-mesh, bands at 1 k-point): 13 s on 16 vCPUs (AMD EPYC).", "Our DFT code, r²SCAN single point with band energies (8 atoms, 5×5×5 k-mesh, bands at 4 k-points): 7 s on 4 vCPUs (Intel Xeon 6975P-C).", "Our DFT code, r²SCAN DFPT Γ-point phonons, permittivity and Born charges with their ground state (8 atoms, 5×5×5 k-mesh, further k-points of its own for the field's response): 87 s on 4 vCPUs (Intel Xeon Platinum 8488C).", "pydefect, finite-size charge corrections, 33 runs: 2 to 4 s each on 4 vCPUs, summing to 76 s.", "Its runs, timed or not, include those on the perfect crystal, and the semilocal search for the defect's structures."]}}